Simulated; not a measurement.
{"material": "amorphous SiO₂/largely crystalline HfO₂ with an oxide layer of 50% Be and 50% V, at 10.9×10¹⁴ cations/cm²", "family": "thinner and thicker dipole layers between amorphous silica and largely crystalline hafnia", "design": {"dopant": "V", "codopant": "Be", "share": 50, "cations": 12}, "added_cations_1e14_per_cm2": {"Be": 5.44, "V": 5.44}, "method": "Learned potentials made this structure. NEP89 quenched the two films, and PET-MAD relaxed them, and then, with every mass set to 25 u, melted the middle of the stack at 5000 K, held it at 3200 K for 4.5 ps, cooled it to 1400 K in 9 ps and then to 100 K, and relaxed it. r²SCAN at 500 eV (PAW, Γ point, dipole correction) then relaxed it for up to 12 steps, towards 0.12 eV/Å. Atoms tagged 0 stayed where the potentials put them, and those tagged 2 moved as one body. The undoped stacks' and crystalline oxides' values were calculated beforehand in the DFT code, with the same PAW files. A threshold shift is the vacuum step of a blank, which is the same stack with a layer of HfO₂, less this stack's. The blank's layer has as many cations as this one. What HSE06 adds to the blank is taken from a blank with eight. No cell was tested for whether bonds still join the silica to the hafnia.", "check_against_measurements": "At this dose the method failed its check. With La, Al and Y, mean shifts from the blank were 0.37 V off, where predicting no shift gives 0.29, though the three came out in the measured order. From the stack with no layer, which wasn't the check's zero, they were 0.20 V off. The measured values were interpolated or scaled from other doses, and the other elements and quantities are unchecked at this one. No measured shift was compared for Be. No measured shift was compared for V.", "limits": "There is no silicon channel, gate metal or fixed charge, and the layer was put at the interface by hand. The potentials have no explicit long-range electrostatics. PET-MAD's energies favour large dipoles more than r²SCAN's do, so it probably exaggerates differences between layers. The slab's free faces can set its gap. The melt's height is fixed by an assumed volume for each oxide, which the added thickness mostly repeats.", "note": "This is one small glass. Its step scatters from glass to glass by 0.6 to 1.2 V, depending on the layer, so only the mean of many is a prediction. A state's shares are as the DFT code divides it among the atoms, and another division would give other shares.", "zero_of_the_shifts": "The blank only adds HfO₂ to HfO₂, which should shift nothing, yet its vacuum step lies 0.41 ± 0.05 V from that of the stack with no layer, for an unknown cause. So the zero of these shifts is unsure by about that much, and those from the blank were mostly more negative than the measured ones. This layer's mean shift is negative from the blank and positive from the stack with no layer, so the calculation doesn't show which way it moves a threshold.", "threshold_shift_of_all_cells_V": {"mean": -0.042, "standard_error": 0.078, "cells": 124, "mean_from_the_stack_with_no_layer": 0.357}, "r2SCAN": {"vacuum_step_hafnia_less_silica_eV": -2.327, "slab_gap_eV": 1.648, "highest_filled_state_shares": {"Si": 0.03, "O": 0.95, "Hf": 0.0, "Be": 0.02, "V": 0.0}, "lowest_empty_state_shares": {"Si": 0.0, "O": 0.27, "Hf": 0.03, "Be": 0.0, "V": 0.7}, "threshold_shift_V": 0.212, "largest_force_left_eV_per_angstrom": 0.084, "dopants": {"Be": {"effective_coordination_number": 3.08, "oxygen_bond_angstrom": 1.591, "share_of_its_oxygens_on_Si": 0.5, "share_of_its_oxygens_on_Hf": 0.55}, "V": {"effective_coordination_number": 3.8, "oxygen_bond_angstrom": 1.729, "share_of_its_oxygens_on_Si": 0.08, "share_of_its_oxygens_on_Hf": 0.75}}, "Si_O_Si_bridges": 38, "oxygens_on_one_Si": 20, "O_O_bonds": 0}, "structure_from_the_learned_potentials": {"cell_angstrom": [10.5, 10.5, 30.0], "elements": "Si O Si O Si O Si Si O O O Si O Si O O O Si O O O O Si O Si O O O O Si O O O O O O Si Si Si Si Si O O O O O Si O O O O O O O O O Si O O O Si Si O O O Si O Si O O Si Si O O Hf Hf O O Hf O Hf O O O O Hf Hf O Hf O Hf O O Hf O O O O O Hf O Hf O O O O Hf O O O O Hf O O Hf O O Hf Hf O O Hf O Hf Hf O Hf O O O Hf O O O Hf O O O O O O Hf Hf O Be O O O O Be O O V V V V O O O Be O Be V O O O V Be Be O O O O O O O O", "tags": "010100001111110111111101100110010010111010000111100000100001010011010010121221122121122112221112211121211111221211112211122212121221221222121222111111111111111111111111111111111", "positions_angstrom": [[3.743, 9.258, 7.272], [4.657, 4.316, 17.456], [0.996, 9.025, 6.431], [4.84, 4.432, 10.657], [5.669, 6.847, 7.438], [3.729, 0.395, 7.486], [1.188, 6.043, 6.111], [9.689, 3.949, 5.88], [1.47, 5.053, 21.329], [8.254, 0.311, 13.204], [9.277, 5.481, 14.272], [8.676, 0.676, 9.221], [0.705, 8.291, 10.362], [1.383, 3.945, 10.667], [6.398, 7.084, 8.863], [7.273, 5.157, 10.496], [2.265, 0.499, 12.625], [5.972, 5.315, 11.463], [0.08, 4.529, 9.939], [7.827, 8.163, 13.232], [10.375, 7.887, 14.486], [1.444, 5.525, 14.418], [3.985, 4.706, 6.233], [8.273, 7.621, 10.73], [2.62, 5.217, 13.21], [5.349, 4.508, 5.307], [6.988, 3.467, 7.141], [8.37, 1.197, 10.766], [1.141, 2.389, 11.124], [10.188, 5.199, 8.546], [9.614, 4.097, 7.507], [8.961, 9.625, 9.38], [8.946, 6.193, 8.83], [3.477, 3.138, 6.471], [3.893, 9.905, 19.421], [4.702, 2.614, 8.553], [3.659, 5.491, 17.979], [8.055, 7.077, 21.224], [4.03, 3.244, 9.891], [4.295, 1.884, 7.168], [7.304, 0.601, 11.862], [2.595, 9.152, 6.123], [4.532, 5.652, 7.483], [8.241, 4.316, 5.174], [0.747, 9.041, 8.041], [3.679, 1.99, 10.906], [0.021, 6.335, 14.803], [5.941, 6.978, 11.649], [6.674, 9.635, 11.42], [8.18, 1.117, 6.136], [0.695, 7.567, 5.764], [9.844, 1.242, 8.146], [0.072, 10.287, 5.942], [0.232, 5.026, 5.294], [2.019, 0.044, 10.029], [2.716, 5.594, 5.708], [6.854, 4.629, 5.989], [5.634, 1.477, 6.356], [7.288, 1.22, 8.547], [2.581, 3.904, 9.555], [9.772, 1.103, 6.494], [7.098, 8.132, 11.82], [5.046, 8.304, 6.936], [3.22, 8.6, 8.665], [2.902, 8.986, 14.464], [7.663, 6.484, 9.68], [6.85, 6.189, 6.499], [1.711, 9.066, 9.352], [0.929, 5.877, 7.722], [10.278, 2.436, 5.696], [2.259, 1.197, 11.134], [7.044, 1.832, 7.051], [8.394, 5.626, 17.523], [3.056, 3.017, 22.813], [8.831, 9.206, 14.543], [1.807, 6.509, 24.399], [5.91, 4.764, 24.823], [7.073, 8.363, 21.363], [8.028, 2.831, 20.596], [0.661, 4.76, 24.826], [1.808, 3.011, 24.399], [4.158, 1.338, 21.178], [8.306, 3.011, 22.813], [4.295, 8.029, 21.15], [2.907, 6.093, 16.72], [9.719, 8.259, 23.295], [7.058, 3.012, 24.4], [6.519, 9.697, 19.408], [0.496, 1.96, 15.954], [0.663, 8.26, 24.819], [4.47, 8.263, 23.295], [5.585, 10.013, 23.01], [9.948, 9.783, 19.538], [8.33, 3.992, 15.149], [6.899, 1.128, 21.232], [0.663, 1.262, 24.822], [8.304, 6.515, 22.812], [1.659, 0.352, 20.35], [5.195, 7.597, 15.07], [8.123, 10.148, 20.656], [3.104, 4.765, 24.771], [2.962, 6.414, 20.705], [0.333, 6.508, 23.01], [7.853, 8.003, 15.822], [9.322, 4.63, 21.21], [7.919, 0.427, 15.639], [3.425, 2.494, 16.903], [4.178, 4.809, 21.22], [0.335, 3.012, 23.009], [3.054, 10.011, 22.811], [6.018, 0.913, 17.533], [9.72, 4.76, 23.296], [1.721, 8.264, 20.486], [9.88, 3.704, 16.538], [5.302, 2.945, 13.49], [9.649, 1.174, 17.223], [8.355, 1.265, 24.771], [1.806, 10.01, 24.396], [5.817, 7.843, 19.65], [1.545, 1.533, 17.718], [3.883, 2.221, 18.854], [9.72, 1.262, 23.295], [5.912, 1.262, 24.824], [7.056, 6.512, 24.398], [5.573, 1.171, 19.598], [3.105, 8.262, 24.77], [0.027, 1.289, 19.108], [3.104, 1.264, 24.764], [8.103, 1.237, 19.035], [8.352, 4.763, 24.768], [4.47, 4.763, 23.296], [7.324, 2.98, 16.807], [8.355, 8.262, 24.771], [8.304, 10.013, 22.814], [3.191, 3.126, 20.566], [5.584, 3.012, 23.011], [3.055, 6.512, 22.812], [5.913, 8.265, 24.822], [9.555, 2.361, 14.568], [0.331, 10.011, 23.009], [9.502, 1.328, 21.122], [4.472, 1.262, 23.294], [7.058, 10.012, 24.4], [5.584, 6.514, 23.008], [1.85, 5.222, 16.034], [6.041, 1.536, 12.239], [0.19, 5.747, 19.127], [3.46, 3.867, 13.454], [4.933, 2.819, 15.536], [0.175, 8.613, 20.226], [2.712, 4.773, 19.127], [1.206, 2.824, 20.202], [6.449, 7.021, 16.024], [7.624, 1.327, 17.158], [9.844, 5.033, 17.665], [2.059, 10.418, 14.271], [6.294, 3.073, 19.786], [6.584, 5.198, 15.704], [2.603, 1.179, 15.328], [8.245, 1.484, 14.286], [9.517, 7.863, 21.094], [3.823, 7.64, 14.267], [2.859, 9.803, 20.703], [1.954, 3.632, 16.239], [7.211, 2.69, 14.184], [0.302, 6.038, 16.437], [0.297, 4.433, 20.267], [9.693, 8.537, 10.095], [5.774, 3.945, 16.403], [6.108, 4.644, 12.894], [4.164, 6.688, 19.016], [6.078, 7.346, 17.623], [3.457, 6.569, 13.277], [7.267, 6.339, 20.059], [9.608, 3.394, 19.089], [0.393, 10.483, 14.78], [1.718, 4.957, 11.879]]}, "structure_after_r2SCAN": {"cell_angstrom": [10.5, 10.5, 30.0], "elements": "Si O Si O Si O Si Si O O O Si O Si O O O Si O O O O Si O Si O O O O Si O O O O O O Si Si Si Si Si O O O O O Si O O O O O O O O O Si O O O Si Si O O O Si O Si O O Si Si O O Hf Hf O O Hf O Hf O O O O Hf Hf O Hf O Hf O O Hf O O O O O Hf O Hf O O O O Hf O O O O Hf O O Hf O O Hf Hf O O Hf O Hf Hf O Hf O O O Hf O O O Hf O O O O O O Hf Hf O Be O O O O Be O O V V V V O O O Be O Be V O O O V Be Be O O O O O O O O", "tags": "010100001111110111111101100110010010111010000111100000100001010011010010121221122121122112221112211121211111221211112211122212121221221222121222111111111111111111111111111111111", "positions_angstrom": [[3.743, 9.258, 7.272], [4.898, 3.933, 17.588], [0.996, 9.025, 6.431], [4.861, 4.354, 10.717], [5.669, 6.847, 7.438], [3.729, 0.395, 7.486], [1.188, 6.043, 6.111], [9.689, 3.949, 5.88], [1.752, 4.54, 21.417], [8.402, 0.119, 13.214], [9.515, 5.176, 14.426], [8.67, 0.622, 9.193], [0.69, 8.23, 10.333], [1.405, 3.886, 10.68], [6.398, 7.084, 8.863], [7.279, 5.09, 10.446], [2.37, 0.404, 12.617], [6.038, 5.19, 11.494], [0.126, 4.533, 9.945], [7.966, 7.96, 13.255], [10.541, 7.614, 14.629], [1.68, 5.289, 14.517], [3.985, 4.706, 6.233], [8.288, 7.552, 10.729], [2.779, 5.006, 13.237], [5.349, 4.508, 5.307], [6.988, 3.467, 7.141], [8.4, 1.07, 10.773], [1.171, 2.323, 11.136], [10.188, 5.199, 8.546], [9.614, 4.097, 7.507], [8.931, 9.56, 9.305], [8.946, 6.193, 8.83], [3.477, 3.138, 6.471], [4.186, 9.416, 19.515], [4.702, 2.614, 8.553], [3.896, 5.108, 18.086], [8.336, 6.618, 21.314], [4.05, 3.193, 9.912], [4.295, 1.884, 7.168], [7.409, 0.443, 11.912], [2.595, 9.152, 6.123], [4.532, 5.652, 7.483], [8.241, 4.316, 5.174], [0.747, 9.041, 8.041], [3.719, 1.905, 10.884], [0.247, 6.062, 14.926], [6.004, 6.848, 11.733], [6.72, 9.496, 11.525], [8.18, 1.117, 6.136], [0.695, 7.567, 5.764], [9.844, 1.242, 8.146], [0.072, 10.287, 5.942], [0.232, 5.026, 5.294], [1.998, -0.006, 10.045], [2.716, 5.594, 5.708], [6.854, 4.629, 5.989], [5.634, 1.477, 6.356], [7.288, 1.22, 8.547], [2.607, 3.861, 9.582], [9.772, 1.103, 6.494], [7.167, 7.993, 11.877], [5.046, 8.304, 6.936], [3.22, 8.6, 8.665], [3.136, 8.777, 14.357], [7.648, 6.446, 9.667], [6.85, 6.189, 6.499], [1.71, 9.026, 9.35], [0.929, 5.877, 7.722], [10.278, 2.436, 5.696], [2.298, 1.137, 11.134], [7.044, 1.832, 7.051], [8.654, 5.24, 17.547], [3.349, 2.545, 22.908], [8.991, 8.942, 14.572], [2.101, 6.036, 24.494], [6.204, 4.291, 24.918], [7.36, 7.908, 21.464], [8.314, 2.361, 20.696], [0.954, 4.287, 24.921], [2.101, 2.539, 24.494], [4.424, 0.865, 21.269], [8.599, 2.538, 22.908], [4.577, 7.576, 21.261], [3.171, 5.741, 16.83], [10.012, 7.787, 23.39], [7.351, 2.539, 24.495], [6.804, 9.263, 19.51], [0.729, 1.612, 16.01], [0.956, 7.787, 24.915], [4.763, 7.791, 23.39], [5.878, 9.54, 23.105], [10.232, 9.324, 19.624], [8.56, 3.699, 15.306], [7.189, 0.669, 21.317], [0.956, 0.789, 24.917], [8.598, 6.042, 22.908], [1.952, -0.116, 20.403], [5.358, 7.297, 15.117], [8.414, 9.692, 20.743], [3.397, 4.292, 24.866], [3.228, 5.947, 20.816], [0.627, 6.035, 23.105], [8.011, 7.68, 15.828], [9.602, 4.167, 21.308], [8.135, 0.117, 15.67], [3.65, 2.144, 16.997], [4.459, 4.344, 21.31], [0.629, 2.539, 23.104], [3.347, 9.538, 22.907], [6.318, 0.502, 17.629], [10.014, 4.287, 23.391], [1.992, 7.811, 20.608], [10.158, 3.343, 16.66], [5.503, 2.785, 13.569], [9.918, 0.746, 17.272], [8.648, 0.792, 24.866], [2.1, 9.537, 24.492], [6.083, 7.417, 19.744], [1.808, 1.164, 17.762], [4.152, 1.794, 18.947], [10.014, 0.79, 23.39], [6.205, 0.789, 24.92], [7.349, 6.04, 24.493], [5.839, 0.729, 19.69], [3.398, 7.789, 24.865], [0.31, 0.837, 19.169], [3.397, 0.791, 24.86], [8.428, 0.805, 19.115], [8.645, 4.29, 24.863], [4.763, 4.29, 23.391], [7.581, 2.608, 16.911], [8.648, 7.79, 24.866], [8.597, 9.541, 22.909], [3.445, 2.672, 20.665], [5.877, 2.54, 23.106], [3.348, 6.04, 22.908], [6.206, 7.792, 24.917], [9.762, 2.071, 14.672], [0.625, 9.538, 23.104], [9.79, 0.866, 21.212], [4.765, 0.789, 23.389], [7.351, 9.54, 24.495], [5.877, 6.041, 23.103], [2.12, 4.898, 16.103], [6.145, 1.377, 12.315], [0.428, 5.342, 19.244], [3.631, 3.664, 13.491], [5.14, 2.518, 15.611], [0.456, 8.15, 20.308], [2.946, 4.37, 19.224], [1.481, 2.361, 20.275], [6.612, 6.71, 16.072], [7.904, 0.957, 17.238], [10.127, 4.694, 17.741], [2.265, 10.201, 14.218], [6.587, 2.604, 19.872], [6.749, 4.883, 15.791], [2.816, 0.896, 15.34], [8.442, 1.252, 14.318], [9.803, 7.396, 21.19], [4.035, 7.42, 14.232], [3.146, 9.342, 20.794], [2.205, 3.314, 16.328], [7.425, 2.486, 14.252], [0.557, 5.733, 16.554], [0.548, 3.976, 20.331], [9.688, 8.478, 10.017], [5.957, 3.622, 16.479], [6.284, 4.464, 12.887], [4.427, 6.268, 19.141], [6.284, 7.018, 17.689], [3.629, 6.349, 13.264], [7.534, 5.89, 20.147], [9.914, 2.953, 19.177], [0.615, 10.211, 14.749], [1.8, 4.802, 11.953]]}, "run_times": ["melt and quench of 2 cells with the learned potential PET-MAD, 64 runs (177 atoms): 2,160 to 5,797 s each on 4 vCPUs (AMD EPYC, Intel Xeon).", "r²SCAN relaxation, 128 runs (177 atoms): 133 to 955 s each on 16 vCPUs (AMD EPYC, Intel Xeon).", "HSE06 single point, 4 runs (177 atoms): 702 to 1,275 s each on 16 vCPUs (AMD EPYC, Intel Xeon)."]}